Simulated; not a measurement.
{"formula": "Sr3GeO5", "space_group": "P4/ncc", "property": "orbital make-up of the electronic states", "method": {"name": "r²SCAN, with Löwdin's projections of the states", "program": "our DFT code", "known_error": "In our tests on 61 crystals, our DFT code and VASP agreed within 0.05 eV on a centre and 1 point on a share nine times in ten, but another choice of orbitals often changes a share by 10 to 60% of itself, and typically moves a centre by 0.1 eV, or by 0.3 for an early metal's d and 0.7 for a metal's p."}, "notes": ["Our DFT code projects the states on free atoms' orbitals, made orthogonal by Löwdin's method, and our own script averages over energy, so counts and shares are approximate.", "A shell's centre is the mean energy of the middle 80% of its filled states, over all its element's atoms, and its marks are the means around their 10% and 90% points. Its count includes its share of the bonds, so a formally empty shell has one too.", "What a shell has below the lowest energy that is counted, as in the 2s bands of N, O and F, is left out, so its count can be short.", "Energies are from the valence-band top, and states are counted down to −12 eV, or −17 for Ge 4s. A shell may have gaps between its marks, so its centre is a mean and needn't be a level. Weight in a distant band can pull a mark far out, and the centre too.", "The shares of the highest filled and the lowest empty state are means over any states that are degenerate with them. Those within 0.3 eV can differ, since a flatter band nearby can outweigh that state.", "The empty d shell of Sr is projected on for the shares, and not for the counts.", "The d shell of Sr is wide enough to take in part of the neighbours' states, so its weight in the filled states can be too high.", "The remaining notes are on the crystal's structure and ground state.", "The gap in r²SCAN is typically 20 to 30% too narrow, by our tests."], "caution": "Some of these results are doubtful; see the notes after them.", "structure": {"origin_choice": 2, "cell": {"a": 7.074, "c": 11.116}, "sites": [["Sr", "4c", 0.25, 0.25, 0.0114], ["Sr", "8f", 0.0558, 0.9442, 0.25], ["Ge", "4b", 0.75, 0.25, 0], ["O", "4c", 0.25, 0.25, 0.2921], ["O", "16g", 0.0755, 0.663, 0.4023]], "relaxed_in": "r²SCAN", "starting_structure": "a calculated one from the Alexandria database"}, "values": {"filled_shells": {"Ge 4s": {"electrons_per_atom": 0.5, "centre_eV": -7.04, "lower_mark_eV": -8.5, "upper_mark_eV": -7.0}, "Ge 4p": {"electrons_per_atom": 1.0, "centre_eV": -4.28, "lower_mark_eV": -4.5, "upper_mark_eV": -3.8}, "O 2p": {"electrons_per_atom": 5.2, "centre_eV": -2.2, "lower_mark_eV": -4.7, "upper_mark_eV": -0.4}}, "shares_within_0.3_eV_of_the_valence_band_top_percent": {"O 2p": 89, "Sr 4d": 7, "the rest": 4}, "shares_within_0.3_eV_of_the_conduction_band_bottom_percent": {"O 2p": 11, "Ge 4s": 6, "Sr 4d": 5, "the rest": 79}, "shares_of_the_highest_filled_state_percent": {"O 2p": 93, "Sr 4d": 4, "the rest": 4}, "shares_of_the_lowest_empty_state_percent": {"O 2p": 8, "Ge 4s": 5, "Sr 4d": 4, "the rest": 83}}, "ground_state": {"method": "r²SCAN", "program": "our DFT code", "energy_above_hull_meV_per_atom": 6, "magnetic_order": "none"}, "notes_on_the_results": {"notes": ["The rest of the states lies in shells that aren't named, such as most elements' outer s, or in no orbital, as between the atoms. At the conduction-band bottom it is so large that the named shells are a poor description. Most metals' empty p shells aren't projected on, so their neighbours' counts and shares take in part of that weight."]}, "run_times": {"this_property": ["Our DFT code, r²SCAN single point with density of states, 2 runs (36 atoms, 48 k-points, 320-point k-mesh for the density of states): 47 to 59 s each on 16 vCPUs (AMD EPYC).", "Of these, the runs added for the analysis of the shells (methods run: r²SCAN) used 16 vCPU-minutes.", "Of these, the runs added for the analysis of the band edges (methods run: r²SCAN) used 13 vCPU-minutes.", "A calculation may also rest on runs that weren't added for it."]}}